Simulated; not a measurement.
{"formula": "Na2In2IrO6", "space_group": "C2/m", "property": "electric field gradients and quadrupole couplings", "method": {"name": "r²SCAN", "program": "dft", "known_error": "These runs use the DFT code's usual PAW data, as the ground state did."}, "notes": ["The gradients are for atoms at rest. Vzz is the tensor's principal value of largest size. A coupling is the size of eQVzz/h, for the isotope's tabulated quadrupole moment Q (Stone, IAEA, INDC(NDS)-0833, 2021). A site's number counts its element's sites in the structure's order.", "Spin–orbit coupling is left out, which can move the gradients at and beside In and Ir. In our tests it moved some heavy elements' by next to nothing, and Bi's in Bi₂Se₃ by over half.", "The gradients are those of the magnetic state, whose order, uneven filling of the orbitals or slight distortion can give a site a gradient or an asymmetry that the structure's symmetry forbids. Where it makes a site's atoms differ, the largest is given. An NQR line leaves out the hyperfine field of that order, which would split it.", "The gradient at Ir depends on how its open d shell is filled, which spin–orbit coupling, left out here, can change. In our tests on four salts of Fe with nearly degenerate d orbitals, the splittings were mostly 1.6 to 3 times too large.", "The remaining notes are on the crystal's structure and ground state.", "The magnetic orders were compared without spin–orbit coupling, which is strong on Ir, and can change which is lowest.", "r²SCAN can choose the wrong magnetic order, or give one to a crystal that really has none."], "caution": "The crystal's structure or ground state is in some doubt; see the notes after the results.", "structure": {"cell": {"a": 5.622, "b": 9.478, "c": 5.701, "beta": 108.08}, "sites": [["Na", "4g", 0, 0.1612, 0], ["In", "4h", 0, 0.3376, 0.5], ["Ir", "2c", 0, 0, 0.5], ["O", "4i", 0.2451, 0, 0.2986], ["O", "8j", 0.2158, 0.1572, 0.6961]], "relaxed_in": "r²SCAN", "starting_structure": "a calculated one from the Alexandria database"}, "values": {"sites": {"Na": {"Vzz_1e21_V_per_m2": -0.77, "asymmetry": 0.42, "isotope": "23Na", "quadrupole_coupling_size_MHz": 1.94, "highest_NQR_line_MHz": 1.0}, "In": {"Vzz_1e21_V_per_m2": 9.31, "asymmetry": 0.09, "isotope": "115In", "quadrupole_coupling_size_MHz": 174, "highest_NQR_line_MHz": 28.9}, "Ir": {"Vzz_1e21_V_per_m2": -32.6, "asymmetry": 0.44, "Vzz_axis": "at 77° to its shortest bond (to O)", "isotope": "191Ir", "quadrupole_coupling_size_MHz": 642, "highest_NQR_line_MHz": 331}, "O1": {"Vzz_1e21_V_per_m2": 5.92, "asymmetry": 0.39, "isotope": "17O", "quadrupole_coupling_size_MHz": 3.66, "highest_NQR_line_MHz": 1.07}, "O2": {"Vzz_1e21_V_per_m2": 5.98, "asymmetry": 0.44, "isotope": "17O", "quadrupole_coupling_size_MHz": 3.7, "highest_NQR_line_MHz": 1.07}}}, "ground_state": {"method": "r²SCAN", "program": "dft", "energy_above_hull_meV_per_atom": 74, "magnetic_order": "ferromagnetic", "kind_of_order_is_decided_in_this_method": false}, "notes_on_the_results": {"notes": ["By Löwdin's projections in the DFT code, Ir's d orbitals hold 7.03 electrons, and dxy + dx²−y² − (dxz + dyz)/2 − dz² is −0.42, with z along the axis of Vzz. These counts move charge from anions to cations, so they compare only between sites with like neighbours, and to about 0.03 electron. A positive imbalance makes Vzz more positive, but uneven p orbitals, which aren't counted, often outweigh it.", "The gradient at Ir is less sure than the known error says.", "The remaining notes are on the crystal's structure and ground state.", "The magnetic order is undecided, since the lowest states are too close to rank with confidence.", "Without a U, the gap in r²SCAN of a compound with moments on an open d shell can be several times too narrow.", "We don't give the band gap with spin–orbit coupling, which is in doubt."]}, "run_times": {"this_property": ["r²SCAN single point with electric field gradients (11 atoms, 1,584 k-points, spin-polarised): 96 s on 16 vCPUs (Intel Xeon).", "r²SCAN single point with electric field gradients on a coarser k-mesh as a check (11 atoms, 648 k-points, spin-polarised): 1.9 min on 4 vCPUs (Intel Xeon).", "r²SCAN single point (11 atoms, 648 k-points, spin-polarised): 86 s on 16 vCPUs (Intel Xeon).", "Together these used 56 vCPU-minutes."]}}